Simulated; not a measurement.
{"material": "amorphous In₇₀Sn₁₈W₁₂ oxide", "family": "amorphous oxide semiconductors", "design": {"base": "In", "second": "W", "second_percent": 12, "third": "Sn", "third_percent": 18, "fourth": null, "fourth_percent": 0}, "nominal_atomic_percent": {"In": 25.27, "O": 63.9, "Sn": 6.5, "W": 4.33}, "method": "One cell of this glass, which learned potentials quenched from the melt and DFT then relaxed. One cell's values scatter about the glass's. Springs kept the hot anions from pairing. So fast a quench leaves more disorder than a real glass has, and the composition may really crystallise or unmix. VASP then calculated the cells in r²SCAN+rVV10 at one k-point, without spin. A learned potential proposes how the ions follow a strain or a field, and directions in which it slides are pinned. That can leave one cell's modulus a fifth too high. The moduli are Voigt's averages, an upper bound. Neighbours are counted within 1.32 times the cation's usual distance to its three nearest anions, and their means are over the cations. The mean bond length averages each kind of bond's median. The formation energy is from the elements' crystals and molecules, with no correction. The electrons' responses are plain r²SCAN's. The spectrum is of independent electrons on a finer mesh, with the empty bands raised by HSE06's shift. Tauc's line is fitted where α is 30,000 to 200,000 per cm, and no gap is given where it ends well below the cells' lowest transitions. The index is at 633 nm, from ε∞ in a finite field, with that spectrum's dispersion.", "check_against_measurements": {"summary": "Against measurements on dense films and bulk glasses of oxides and oxynitrides, this method's mean error, and its root-mean-square error in a change, were: density 1% low and 5% (45 cases); Young's modulus 18% low and 21% (29 cases); index 1% high and 3% (34 cases); dielectric constant κ 3% low and 37% (76 cases); Tauc gap 13% low and 23% (31 cases, and 1 with no value). Over amorphous materials of all sorts, they were 1% high and 2% for 50 bond lengths, and 1% high and 13% for 53 coordination numbers. No formation energy or thermal conductivity was compared.", "properties": {"density": {"bar": "met", "least_change_taken_as_resolved": "12%"}, "Young's modulus": {"bar": "missed, with an error in a change of 21% (23% among films), against a bar of 11% and 64% for predicting no change", "least_change_taken_as_resolved": "26%"}, "refractive index": {"bar": "missed, with an error in a change of 4.1% among films, against a bar of 3.5% and 19% for predicting no change", "least_change_taken_as_resolved": "7%"}, "dielectric constant κ": {"bar": "missed, with an error in a change of 37% (45% among films), against a bar of 15% and 90% for predicting no change", "least_change_taken_as_resolved": "57%"}, "mean bond length": {"bar": "missed, with an error in a change of 2.7% among films, against a bar of 2% and 22% for predicting no change", "least_change_taken_as_resolved": "4%"}, "mean coordination number": {"bar": "missed, with an error in a change of 13% (15% among films), against a bar of 10% and 69% for predicting no change", "least_change_taken_as_resolved": "17%"}}}, "atoms_in_the_cell": {"In": 26, "O": 65, "Sn": 7, "W": 4}, "density_g_per_cm3": 6.835, "youngs_modulus_gpa": 103.886, "mean_coordination": 5.595, "mean_bond_length_angstrom": 2.099, "formation_energy_ev_per_atom": -1.862, "bulk_modulus_gpa": 101.949, "shear_modulus_gpa": 39.05, "failures": [], "structure_from_the_learned_potential": {"cubic_cell_side_angstrom": 11.102, "positions_angstrom": {"In": [[0.681, 7.489, 5.733], [1.016, 1.697, 2.996], [4.268, 0.869, 3.203], [6.018, 7.491, 8.787], [6.833, 10.04, 3.369], [3.92, 4.096, 4.707], [8.13, 7.963, 5.477], [10.47, 8.801, 2.642], [6.066, 3.958, 1.657], [4.373, 7.552, 5.894], [9.433, 11.031, 5.197], [2.113, 1.626, 7.519], [7.996, 3.525, 9.788], [8.461, 6.307, 0.49], [4.827, 0.364, 9.552], [9.598, 2.446, 7.169], [7.865, 0.005, 7.935], [2.143, 5.587, 8.193], [4.708, 10.839, 6.401], [0.92, 5.286, 2.417], [3.469, 6.543, 0.318], [1.651, 10.914, 11.097], [6.814, 2.291, 4.554], [0.553, 7.948, 10.82], [10.577, 9.46, 8.069], [9.544, 6.178, 8.121]], "O": [[2.669, 4.338, 6.382], [10.656, 7.568, 9.09], [9.829, 5.242, 2.03], [4.951, 2.846, 3.195], [8.491, 1.847, 8.797], [10.148, 2.219, 2.46], [0.463, 2.657, 6.647], [2.355, 7.301, 9.547], [4.466, 6.092, 4.422], [5.745, 3.638, 5.705], [3.691, 9.439, 5.152], [6.252, 8.17, 4.313], [6.366, 10.236, 10.372], [7.593, 2.6, 0.67], [3.614, 4.952, 9.841], [1.132, 9.687, 9.473], [1.774, 3.498, 3.789], [1.349, 1.59, 0.921], [8.906, 9.709, 3.694], [9.977, 0.188, 7.194], [1.377, 1.532, 9.554], [7.748, 1.001, 2.893], [5.135, 6.1, 7.355], [0.274, 5.642, 6.991], [4.524, 5.389, 1.792], [0.932, 4.118, 9.3], [4.896, 7.739, 10.518], [9.353, 7.026, 3.817], [2.501, 7.292, 6.892], [7.605, 6.876, 7.387], [8.464, 1.741, 5.588], [6.185, 4.465, 10.727], [1.544, 6.736, 1.11], [8.929, 9.941, 9.278], [1.343, 4.029, 0.85], [3.26, 10.967, 8.157], [7.003, 8.827, 1.523], [7.685, 9.944, 6.124], [4.716, 8.83, 7.68], [0.647, 9.531, 1.13], [10.084, 2.62, 10.932], [9.079, 11.071, 0.768], [5.428, 10.848, 1.999], [3.753, 2.743, 8.324], [1.094, 5.942, 4.35], [7.61, 7.565, 10.142], [1.282, 9.579, 6.761], [9.607, 8.06, 0.806], [4.214, 8.082, 1.976], [2.424, 0.127, 3.042], [7.682, 3.722, 3.19], [5.912, 0.635, 7.818], [3.634, 10.374, 10.888], [2.943, 0.941, 5.679], [7.215, 5.946, 2.175], [9.95, 8.054, 6.522], [8.629, 4.362, 7.363], [0.833, 8.802, 4.119], [9.992, 4.306, 4.633], [4.831, 2.204, 10.661], [6.237, 3.752, 8.375], [0.232, 0.46, 4.5], [5.749, 0.433, 4.651], [7.554, 5.741, 4.972], [9.141, 5.178, 10.029]], "Sn": [[8.156, 9.328, 10.977], [5.504, 6.874, 2.881], [2.653, 8.955, 8.261], [0.829, 4.298, 5.528], [5.128, 9.335, 0.686], [6.764, 5.023, 6.755], [1.874, 10.379, 4.88]], "W": [[4.798, 3.609, 9.503], [8.783, 1.542, 1.547], [8.814, 5.215, 3.631], [0.707, 2.942, 10.658]]}}, "structure_relaxed_by_dft": {"cubic_cell_side_angstrom": 11.075, "positions_angstrom": {"In": [[0.682, 7.464, 5.713], [1.014, 1.684, 2.991], [4.239, 0.865, 3.207], [6.006, 7.478, 8.766], [6.81, 10.015, 3.359], [3.895, 4.068, 4.688], [8.115, 7.95, 5.454], [10.444, 8.767, 2.64], [6.024, 3.928, 1.639], [4.366, 7.535, 5.873], [9.403, 11.0, 5.19], [2.115, 1.625, 7.483], [7.976, 3.508, 9.764], [8.433, 6.285, 0.487], [4.818, 0.397, 9.536], [9.577, 2.436, 7.161], [7.841, 11.072, 7.936], [2.131, 5.578, 8.178], [4.721, 10.808, 6.388], [0.913, 5.28, 2.407], [3.453, 6.528, 0.318], [1.649, 10.896, 0.003], [6.794, 2.276, 4.541], [0.544, 7.94, 10.795], [10.562, 9.446, 8.048], [9.522, 6.158, 8.101]], "O": [[2.662, 4.306, 6.388], [10.648, 7.543, 9.053], [9.796, 5.213, 2.007], [4.926, 2.834, 3.178], [8.473, 1.823, 8.793], [10.124, 2.216, 2.481], [0.463, 2.635, 6.613], [2.352, 7.299, 9.53], [4.447, 6.06, 4.415], [5.724, 3.632, 5.677], [3.692, 9.42, 5.132], [6.225, 8.145, 4.312], [6.361, 10.215, 10.328], [7.547, 2.598, 0.668], [3.582, 4.951, 9.821], [1.13, 9.674, 9.453], [1.784, 3.477, 3.785], [1.358, 1.607, 0.919], [8.874, 9.653, 3.708], [9.965, 0.198, 7.181], [1.363, 1.537, 9.525], [7.728, 0.979, 2.891], [5.115, 6.079, 7.342], [0.264, 5.624, 6.967], [4.497, 5.366, 1.789], [0.894, 4.125, 9.265], [4.883, 7.724, 10.491], [9.36, 6.994, 3.81], [2.5, 7.274, 6.878], [7.59, 6.857, 7.36], [8.452, 1.742, 5.57], [6.156, 4.505, 10.686], [1.534, 6.742, 1.12], [8.931, 9.921, 9.27], [1.361, 4.039, 0.839], [3.264, 10.952, 8.133], [6.989, 8.806, 1.52], [7.635, 9.918, 6.135], [4.716, 8.819, 7.659], [0.636, 9.525, 1.141], [10.044, 2.617, 10.93], [9.075, 11.049, 0.778], [5.397, 10.824, 1.992], [3.74, 2.724, 8.329], [1.119, 5.922, 4.337], [7.596, 7.548, 10.111], [1.295, 9.574, 6.743], [9.585, 8.035, 0.806], [4.202, 8.06, 1.972], [2.409, 0.099, 3.013], [7.668, 3.688, 3.17], [5.905, 0.669, 7.802], [3.626, 10.35, 10.844], [2.953, 0.95, 5.636], [7.194, 5.924, 2.176], [9.93, 8.063, 6.491], [8.61, 4.343, 7.341], [0.849, 8.765, 4.098], [9.971, 4.275, 4.622], [4.837, 2.228, 10.673], [6.23, 3.733, 8.343], [0.223, 0.432, 4.475], [5.732, 0.426, 4.64], [7.532, 5.719, 4.947], [9.119, 5.164, 9.999]], "Sn": [[8.142, 9.308, 10.954], [5.483, 6.844, 2.877], [2.655, 8.945, 8.247], [0.83, 4.281, 5.512], [5.116, 9.317, 0.682], [6.745, 5.002, 6.735], [1.873, 10.347, 4.859]], "W": [[4.793, 3.621, 9.488], [8.764, 1.553, 1.546], [8.791, 5.185, 3.613], [0.7, 2.942, 10.632]]}}, "run_times": ["melt and quench on the learned potential PET-MAD-S 1.6, 6 runs (98 to 103 atoms): 5,895 to 16,705 s each on 4 vCPUs (AMD EPYC, Intel Xeon).", "r²SCAN+rVV10 relaxation in VASP, 6 runs (98 to 103 atoms): 705 to 4,088 s each on 16 vCPUs (AMD EPYC, Intel Xeon).", "r²SCAN response to a field in VASP, 4 runs (98 to 103 atoms): 1,680 to 3,121 s each on 16 vCPUs (AMD EPYC, Intel Xeon).", "r²SCAN+rVV10 force constants in VASP, 4 runs (98 to 103 atoms): 870 to 1,273 s each on 16 vCPUs (AMD EPYC, Intel Xeon).", "r²SCAN+rVV10 elastic constants in VASP, 6 runs (98 to 103 atoms): 1,344 to 2,433 s each on 16 vCPUs (AMD EPYC, Intel Xeon).", "HSE06 levels in VASP, 4 runs (98 to 103 atoms): 235 to 465 s each on 16 vCPUs (AMD EPYC, Intel Xeon).", "r²SCAN optical spectrum in VASP, 4 runs (98 to 103 atoms): 1,328 to 3,292 s each on 16 vCPUs (AMD EPYC, Intel Xeon)."]}